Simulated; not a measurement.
{"formula": "CuSnAs2", "space_group": "Pmn2_1", "property": "optical response and colour of a metal", "method": {"name": "r²SCAN", "program": "dft", "known_error": "In our tests on 21 metals, its reflectance near 633 nm missed the measured one by 4 percentage points in the median, but by 19 to 28 in copper, TiN and AuAl₂, and in an earlier test by 38 in VN."}, "notes": ["The spectrum is that of independent particles, without local fields or spin–orbit coupling. The free electrons' damping isn't calculated, but taken as 0.1 eV. The transitions between bands are smeared by 0.1 eV, and their lifetimes, which would smooth peaks and dips, are left out.", "A reflectance is a flat surface's at normal incidence, and the colour is that of its mirror reflection in daylight. They and ε are means over polarisations. The film is free-standing and has that mean ε, and the sunlight is AM1.5G. The sphere is far smaller than the wavelength, and a value for a range is a mean over photon energy. The dip is the lowest clear local minimum from 390 to 750 nm, and its place is only rough.", "r²SCAN puts the filled d bands of Cu too high, so any transitions from them begin too low, in a true metal by some tenths of an eV.", "The lowest plasmon is taken as the first energy at which ε₁ rises through zero with an ε₂ under 2, or under 5 if that zero is sharp. The strongest peak of energy loss can lie far higher. Over 8 eV ε₁ often grazes zero, so the plasmon can be many eV wide, and another zero could have counted. Its energy hasn't been tested against measurement."], "structure": {"cell": {"a": 4.121, "b": 8.253, "c": 5.581}, "sites": [["Cu", "2a", 0, 0.1146, 0], ["Sn", "2a", 0, 0.6465, 0.0409], ["As", "2a", 0, 0.353, 0.2387], ["As", "2a", 0, 0.9101, 0.2993]], "relaxed_in": "r²SCAN", "starting_structure": "a calculated one from the Alexandria database"}, "values": {"unscreened_plasma_energy_of_free_electrons_eV": 3.68, "least_unscreened_plasma_energy_over_polarisations_eV": 3.08, "polarisation_of_plasmon_and_onset": "along a", "lowest_plasmon_eV": 15.75, "interband_onset_eV": null, "reflectance_percent": {"450 nm": 37, "550 nm": 37, "633 nm": 40, "650 nm": 41}, "permittivity_at_633_nm": {"ε1": 2.9, "ε2": 11}, "dip_in_reflectance": {"wavelength_nm": 480, "reflectance_percent": 35}, "interband_ε2": {"0.5 eV": 27, "0.75 eV": 22, "1 eV": 11, "1.25 eV": 12, "1.5 eV": 14, "2 eV": 11, "3 eV": 10, "5 eV": 10}, "colour_CIELAB": {"L*": 67, "a*": 3, "b*": 1, "C*": 3}, "sunlight_absorbed_by_an_opaque_piece_percent": 54, "daylight_through_a_10_nm_film_percent": 40, "width_of_hyperbolic_range_eV": 0.0, "absorption_of_a_small_sphere_in_water_um2_per_um3": {"400 to 700 nm": 16, "700 to 1350 nm": 9.4}, "mean_interband_ε2_from_800_to_2500_nm": 16}, "ground_state": {"method": "r²SCAN", "program": "dft", "energy_above_hull_meV_per_atom": 74, "magnetic_order": "none"}, "notes_on_the_results": {"notes": ["The free electrons' plasma energy is 3.68 eV (4.1 along a, 3.1 along b and 3.8 along c). The plasmon is given for light polarised along a, where the crystal conducts best. That polarisation's ε₁ first rises through zero at 1.41 eV, but with an ε₂ of 10 that is too damped to count as a plasmon. The lowest zero that is sharp, or has little loss, is the plasmon at 15.75 eV.", "Up to 8 eV, the mean ε₂ of the transitions between bands has local peaks of 14 at 1.5 eV and 13 at 3.6 eV. For light polarised along a, the ε₂ of the transitions between bands is already over 1 at 0.3 eV, the lowest energy that is looked at, so no onset is given. A clear window, in which it stays under 1 just above the plasmon, is looked for only where the plasmon lies under 5 eV.", "At 633 nm, depending on the polarisation, it reflects 39% along a, 44% along b and 36% along c, a contrast of 8 points.", "Between 0.5 and 5 eV, a small sphere of it in water absorbs with its most prominent peak at 1.11 eV, where its cross-section for each volume is 9.8 μm² per μm³ and ε is −2.0 + 10i for the polarisation that absorbs most. By 5 eV that cross-section has risen further, to 50. The sphere's plasmon needs ε₁ near −3.5 and a small ε₂.", "From 3.99 eV to 5.04 eV, ε₁ is negative for one polarisation and positive for another, and that is the widest of several such stretches. But to count as hyperbolic it has to be larger in size than ε₂ in both, and no such range is 0.05 eV wide. Within that stretch it comes nearest at 4.42 eV, where ε is 2.8 + 15i along a, −2.1 + 12i along b and −0.14 + 9.0i along c."]}, "run_times": {"this_property": ["r²SCAN single point with independent-particle optics (8 atoms, 320 k-points, 160-point k-mesh for the optics, 118 bands, k·p interpolation between the k-points): 51 s on 4 vCPUs (AMD EPYC)."]}}